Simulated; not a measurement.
{"formula": "LaIrAuGa2", "space_group": "P4/nmm", "property": "Mössbauer parameters", "of": {"nucleus": "193Ir"}, "method": {"name": "r²SCAN", "program": "dft", "known_error": "These runs use's own PAW data, which differ from the ground state's."}, "notes": ["Spin–orbit coupling is left out, which can move the gradients at and beside Ir and Au. In our tests it moved some heavy elements' by next to nothing, and Bi's in Bi₂Se₃ by over half."], "structure": {"origin_choice": 2, "cell": {"a": 4.353, "c": 10.527}, "sites": [["La", "2c", 0.25, 0.25, 0.2635], ["Ir", "2c", 0.25, 0.25, 0.626], ["Au", "2a", 0.75, 0.25, 0], ["Ga", "2b", 0.75, 0.25, 0.5], ["Ga", "2c", 0.25, 0.25, 0.8593]], "relaxed_in": "r²SCAN", "starting_structure": "a calculated one from the Open Quantum Materials Database"}, "values": {"sites": {"Ir": {"isomer_shift_mm_per_s": 0.93, "quadrupole_splitting_mm_per_s": -1.13, "Vzz_1e21_V_per_m2": -7.34, "asymmetry": 0, "Vzz_axis": "along c (towards a neighbouring Ga)"}}}, "ground_state": {"method": "r²SCAN", "program": "dft", "energy_above_hull_meV_per_atom": 27, "magnetic_order": "none"}, "notes_on_the_results": {"notes": ["The parameters are for atoms at rest. Velocities are for the γ ray of 73 keV. The splitting has the sign of eQVzz, for the ground level's tabulated quadrupole moment Q of +751 mb (Stone, IAEA, INDC(NDS)-0833, 2021).", "By Löwdin's projections in the DFT code, Ir's d orbitals hold 8.14 electrons, and dxy + dx²−y² − (dxz + dyz)/2 − dz² is −0.01, with z along the axis of Vzz. These counts move charge from anions to cations, so they compare only between sites with like neighbours, and to about 0.03 electron. A positive imbalance makes Vzz more positive, but uneven p orbitals, which aren't counted, often outweigh it.", "The isomer shift is against Ir metal, from the density at the nucleus by a straight line that is fitted to the measured shifts of 7 sites. So few sites make the known error itself unsure, and five of them are complex ions, which we calculated in salts of our own choice."]}, "run_times": {"this_property": ["r²SCAN single point with electric field gradients (10 atoms, 1,960 k-points): 2.5 min on 4 vCPUs (Intel Xeon).", "r²SCAN single point with electric field gradients on a coarser k-mesh as a check (10 atoms, 968 k-points): 34 s on 4 vCPUs (Intel Xeon).", "r²SCAN single point (10 atoms, 432 k-points): 26 s on 4 vCPUs (AMD EPYC).", "Together these used 14 vCPU-minutes."]}}